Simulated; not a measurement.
{"material": "amorphous SiO₂/largely crystalline HfO₂ with an oxide layer of 75% Sc and 25% Mg", "family": "dipole layers between amorphous silica and largely crystalline hafnia", "design": {"dopant": "Mg", "codopant": "Sc", "share": 75}, "added_cations_1e14_per_cm2": {"Mg": 1.81, "Sc": 5.44}, "method": "Learned potentials made this structure. NEP89 quenched the two films, and PET-MAD relaxed them, and then, with every mass set to 25 u, melted the middle of the stack at 5000 K, held it at 3200 K for 4.5 ps, cooled it to 1400 K in 9 ps and then to 100 K, and relaxed it. r²SCAN at 500 eV (PAW, Γ point, dipole correction) then relaxed it for up to 12 steps, towards 0.12 eV/Å. Atoms tagged 0 stayed where the potentials put them, and those tagged 2 moved as one body. The undoped stacks' and crystalline oxides' values were calculated beforehand in the DFT code, with the same PAW files. A threshold shift is the vacuum step of a blank, which is the same stack with a layer of HfO₂, less this stack's.", "check_against_measurements": "This method missed its check: for six elements, differences between mean shifts were 0.32 V off, where 0.25 was allowed and predicting no change gives 0.44. That supports a large change's direction, and not its size. The other quantities are unchecked. Measured with Sc alone, in other stacks: −0.05 V for a whole film of its oxide, with fixed charge taken out (Adachi et al., ECS Transactions 11(4), 157, 2007).", "limits": "There is no silicon channel, gate metal or fixed charge, and the layer was put at the interface by hand. The potentials have no explicit long-range electrostatics. PET-MAD's energies favour large dipoles more than r²SCAN's do, so it probably exaggerates differences between layers. The slab's free faces can set its gap. The melt's height is fixed by an assumed volume for each oxide, which the added thickness mostly repeats.", "note": "This is one small glass. Its step scatters from glass to glass by 0.6 to 1.2 V, depending on the layer, so only the mean of many is a prediction. A state's shares are as the DFT code divides it among the atoms, and another division would give other shares.", "zero_of_the_shifts": "The blank only adds HfO₂ to HfO₂, which should shift nothing, yet its vacuum step lies 0.26 ± 0.05 V from that of the stack with no layer, for an unknown cause. So the zero of these shifts is unsure by about that much, and those from the blank were mostly more negative than the measured ones. This layer's mean shift is negative from the blank and positive from the stack with no layer, so the calculation doesn't show which way it moves a threshold.", "threshold_shift_of_all_cells_V": {"mean": -0.183, "standard_error": 0.07, "cells": 128, "mean_from_the_stack_with_no_layer": 0.082}, "r2SCAN": {"vacuum_step_hafnia_less_silica_eV": -1.867, "slab_gap_eV": 3.803, "highest_filled_state_shares": {"O": 0.95, "Si": 0.04, "Hf": 0.0, "Sc": 0.0, "Mg": 0.01}, "lowest_empty_state_shares": {"O": 0.39, "Si": 0.0, "Hf": 0.58, "Sc": 0.03, "Mg": 0.0}, "threshold_shift_V": 0.274, "largest_force_left_eV_per_angstrom": 0.062, "dopants": {"Mg": {"effective_coordination_number": 4.5, "oxygen_bond_angstrom": 2.037, "share_of_its_oxygens_on_Si": 0.3, "share_of_its_oxygens_on_Hf": 0.6}, "Sc": {"effective_coordination_number": 4.96, "oxygen_bond_angstrom": 2.082, "share_of_its_oxygens_on_Si": 0.21, "share_of_its_oxygens_on_Hf": 0.83}}, "Si_O_Si_bridges": 42, "oxygens_on_one_Si": 12, "O_O_bonds": 0}, "structure_from_the_learned_potentials": {"cell_angstrom": [10.5, 10.5, 29.0], "elements": "O O O Si O O Si O O Si Si Si O O Si Si O Si O Si O Si Si Si O O Si O Si O O O Si Si O O Si O O Si O O Si O O O O O O O O O O Si O Si Si O O Si O O O O O O O O Si O O O O O O O Hf Hf Hf Hf Hf Hf O Hf O Hf O O O O Hf O Hf O O O Hf O O Hf O O O O O O Hf Hf O O O O Hf Hf O O O O O O O O O O Hf O O O O O Hf Hf Hf Hf O Hf O Hf O O O O O Hf O O O O Sc O Sc O O Sc Sc O Mg Mg O O O Sc Sc", "tags": "1001000010000011101111011111001000101000010000101111001100011000011101012112222121111112122211222211221111112121212121112122212122112222121212211111111111111111111", "positions_angstrom": [[1.82, 10.01, 13.298], [1.394, 6.51, 7.738], [8.62, 4.161, 5.481], [0.31, 6.484, 11.3], [8.257, 10.079, 9.021], [5.277, 7.773, 5.953], [3.845, 8.242, 6.521], [9.301, 0.424, 6.919], [5.18, 8.37, 10.397], [4.896, 7.31, 9.231], [1.675, 0.043, 9.106], [8.517, 4.153, 8.609], [9.757, 8.275, 7.652], [2.667, 0.768, 8.07], [7.956, 0.165, 10.508], [7.67, 3.113, 10.918], [5.464, 2.31, 12.641], [6.628, 7.547, 6.807], [4.131, 6.11, 10.043], [2.654, 0.263, 12.143], [4.092, 2.168, 10.274], [4.07, 4.588, 15.943], [4.367, 3.67, 6.524], [5.468, 9.498, 11.484], [8.601, 9.667, 11.603], [9.527, 5.763, 12.014], [8.155, 5.371, 12.815], [0.795, 7.665, 12.245], [2.022, 5.938, 6.356], [6.277, 7.185, 8.374], [6.344, 0.127, 10.736], [3.202, 4.806, 6.389], [3.911, 0.792, 7.059], [8.727, 9.536, 7.57], [6.462, 2.788, 9.881], [3.847, 7.892, 8.125], [7.916, 9.43, 13.061], [3.892, 2.138, 6.101], [4.679, 3.568, 8.113], [0.535, 7.675, 8.459], [0.061, 2.708, 6.65], [7.78, 3.738, 12.457], [7.195, 4.681, 6.151], [7.486, 8.92, 6.739], [1.434, 8.998, 8.703], [0.747, 5.16, 5.639], [6.582, 7.453, 15.425], [3.81, 9.864, 6.278], [10.429, 7.046, 9.823], [8.404, 1.657, 11.037], [5.006, 5.156, 14.804], [3.803, 4.265, 11.888], [7.202, 4.192, 7.689], [10.064, 4.243, 6.3], [6.797, 6.196, 12.648], [3.26, 5.703, 11.402], [5.148, 2.332, 9.042], [7.341, 6.294, 6.09], [0.371, 0.977, 8.905], [4.137, 2.669, 11.856], [2.033, 0.076, 10.663], [2.702, 7.331, 5.766], [9.688, 4.899, 7.752], [8.979, 2.593, 8.726], [5.714, 4.137, 5.673], [1.657, 5.544, 11.097], [3.468, 6.805, 12.64], [8.293, 4.454, 10.158], [9.943, 1.676, 7.774], [4.11, 10.033, 12.119], [5.21, 1.019, 8.055], [6.349, 8.9, 12.745], [10.031, 0.892, 23.519], [9.212, 6.084, 16.936], [9.563, 7.259, 19.391], [1.282, 3.286, 21.503], [3.034, 4.703, 21.984], [1.281, 2.04, 23.091], [8.287, 7.285, 23.094], [1.022, 7.846, 19.458], [6.533, 4.704, 21.984], [8.308, 2.605, 19.429], [2.844, 1.838, 12.504], [8.308, 5.774, 18.848], [2.82, 7.029, 19.889], [2.009, 8.074, 13.728], [6.648, 4.697, 19.827], [8.293, 8.534, 21.512], [4.024, 1.962, 18.495], [1.283, 5.813, 21.704], [10.034, 9.949, 21.997], [1.285, 8.535, 21.511], [1.131, 3.771, 19.347], [9.764, 4.528, 19.898], [10.037, 8.581, 23.474], [3.033, 8.583, 23.467], [8.283, 2.038, 23.089], [3.031, 3.336, 23.459], [2.831, 0.677, 16.029], [1.412, 2.127, 15.881], [10.032, 3.334, 23.464], [4.782, 0.565, 21.7], [0.743, 7.4, 15.228], [10.138, 9.702, 19.816], [6.352, 2.06, 19.535], [1.057, 5.714, 18.458], [4.946, 3.594, 19.26], [0.96, 5.861, 16.477], [4.784, 5.817, 21.696], [8.833, 8.372, 13.83], [6.53, 3.334, 23.455], [3.06, 4.241, 19.841], [3.031, 9.951, 21.993], [4.557, 1.703, 16.536], [3.038, 6.14, 23.512], [3.482, 9.673, 19.806], [8.285, 0.561, 21.705], [8.604, 0.884, 18.21], [0.438, 4.028, 15.834], [1.401, 2.372, 17.836], [3.032, 0.895, 23.515], [3.31, 3.139, 15.566], [1.28, 0.563, 21.706], [4.78, 3.291, 21.501], [6.532, 9.952, 21.992], [5.029, 10.302, 17.301], [6.534, 6.141, 23.512], [4.388, 7.871, 17.661], [8.288, 3.286, 21.503], [8.285, 5.814, 21.7], [8.519, 7.481, 15.521], [4.499, 7.832, 19.587], [4.781, 2.041, 23.085], [4.786, 7.287, 23.09], [10.033, 6.139, 23.516], [10.034, 4.701, 21.989], [3.601, 8.313, 14.979], [1.284, 7.286, 23.095], [6.92, 7.274, 18.752], [6.535, 8.583, 23.464], [10.315, 2.064, 19.666], [4.784, 8.539, 21.508], [6.53, 0.894, 23.513], [0.119, 0.558, 18.338], [8.18, 9.012, 16.917], [4.939, 4.046, 17.261], [8.543, 5.49, 14.431], [1.378, 9.097, 17.939], [8.23, 8.89, 19.206], [7.78, 0.239, 13.989], [5.013, 0.42, 19.3], [6.462, 9.664, 19.874], [10.457, 0.792, 16.295], [5.354, 6.856, 13.87], [3.221, 9.199, 16.694], [6.314, 1.644, 15.739], [6.148, 8.479, 17.028], [6.969, 2.14, 13.81], [8.625, 2.47, 15.05], [8.262, 3.839, 17.867], [2.873, 5.588, 16.322], [8.853, 4.128, 15.895], [8.232, 0.753, 15.966]]}, "structure_after_r2SCAN": {"cell_angstrom": [10.5, 10.5, 29.0], "elements": "O O O Si O O Si O O Si Si Si O O Si Si O Si O Si O Si Si Si O O Si O Si O O O Si Si O O Si O O Si O O Si O O O O O O O O O O Si O Si Si O O Si O O O O O O O O Si O O O O O O O Hf Hf Hf Hf Hf Hf O Hf O Hf O O O O Hf O Hf O O O Hf O O Hf O O O O O O Hf Hf O O O O Hf Hf O O O O O O O O O O Hf O O O O O Hf Hf Hf Hf O Hf O Hf O O O O O Hf O O O O Sc O Sc O O Sc Sc O Mg Mg O O O Sc Sc", "tags": "1001000010000011101111011111001000101000010000101111001100011000011101012112222121111112122211222211221111112121212121112122212122112222121212211111111111111111111", "positions_angstrom": [[1.905, 9.983, 13.305], [1.394, 6.51, 7.738], [8.62, 4.161, 5.481], [0.515, 6.393, 11.213], [8.257, 10.079, 9.021], [5.277, 7.773, 5.953], [3.845, 8.242, 6.521], [9.301, 0.424, 6.919], [5.134, 8.354, 10.408], [4.896, 7.31, 9.231], [1.675, 0.043, 9.106], [8.517, 4.153, 8.609], [9.757, 8.275, 7.652], [2.667, 0.768, 8.07], [7.979, 0.133, 10.496], [7.694, 3.077, 10.875], [5.634, 2.189, 12.624], [6.628, 7.547, 6.807], [4.266, 6.014, 9.978], [2.724, 0.232, 12.139], [4.144, 2.108, 10.311], [4.577, 4.439, 15.615], [4.367, 3.67, 6.524], [5.526, 9.442, 11.492], [8.691, 9.596, 11.491], [9.804, 5.582, 11.924], [8.375, 5.283, 12.66], [1.062, 7.601, 12.096], [2.022, 5.938, 6.356], [6.277, 7.185, 8.374], [6.377, 0.08, 10.749], [3.202, 4.806, 6.389], [3.911, 0.792, 7.059], [8.727, 9.536, 7.57], [6.486, 2.758, 9.849], [3.847, 7.892, 8.125], [8.087, 9.234, 12.945], [3.892, 2.138, 6.101], [4.679, 3.568, 8.113], [0.535, 7.675, 8.459], [0.061, 2.708, 6.65], [7.889, 3.674, 12.406], [7.195, 4.681, 6.151], [7.486, 8.92, 6.739], [1.434, 8.998, 8.703], [0.747, 5.16, 5.639], [7.06, 7.342, 15.174], [3.81, 9.864, 6.278], [10.48, 6.991, 9.805], [8.412, 1.617, 11.047], [5.559, 4.999, 14.516], [3.966, 4.184, 11.893], [7.202, 4.192, 7.689], [10.064, 4.243, 6.3], [7.103, 6.204, 12.43], [3.424, 5.6, 11.336], [5.148, 2.332, 9.042], [7.341, 6.294, 6.09], [0.371, 0.977, 8.905], [4.286, 2.593, 11.893], [2.082, 0.103, 10.664], [2.702, 7.331, 5.766], [9.688, 4.899, 7.752], [8.979, 2.593, 8.726], [5.714, 4.137, 5.673], [1.837, 5.439, 10.979], [3.668, 6.703, 12.539], [8.279, 4.454, 10.15], [9.943, 1.676, 7.774], [4.166, 9.972, 12.142], [5.21, 1.019, 8.055], [6.469, 8.792, 12.679], [10.694, 0.633, 23.143], [9.763, 5.817, 16.625], [10.234, 7.01, 19.022], [1.945, 3.027, 21.127], [3.698, 4.444, 21.609], [1.945, 1.781, 22.715], [8.951, 7.026, 22.718], [1.683, 7.621, 19.088], [7.197, 4.445, 21.608], [8.953, 2.348, 19.074], [2.968, 1.79, 12.602], [8.952, 5.516, 18.526], [3.482, 6.792, 19.49], [2.281, 8.006, 13.57], [7.305, 4.43, 19.478], [8.956, 8.275, 21.136], [4.618, 1.75, 18.203], [1.947, 5.554, 21.328], [10.698, 9.69, 21.621], [1.948, 8.276, 21.135], [1.786, 3.505, 18.942], [10.415, 4.267, 19.526], [10.701, 8.322, 23.098], [3.696, 8.324, 23.091], [8.946, 1.779, 22.713], [3.694, 3.076, 23.084], [3.415, 0.507, 15.689], [1.971, 1.888, 15.366], [10.695, 3.075, 23.089], [5.446, 0.306, 21.324], [1.031, 7.195, 14.968], [10.799, 9.467, 19.445], [6.987, 1.823, 19.174], [1.684, 5.432, 18.071], [5.576, 3.372, 18.926], [1.451, 5.597, 16.116], [5.448, 5.558, 21.32], [9.114, 8.171, 13.543], [7.194, 3.075, 23.079], [3.699, 4.008, 19.497], [3.694, 9.692, 21.617], [5.094, 1.584, 16.241], [3.701, 5.881, 23.137], [4.136, 9.43, 19.447], [8.948, 0.302, 21.329], [9.231, 0.656, 17.871], [0.966, 3.798, 15.397], [1.991, 2.187, 17.374], [3.696, 0.636, 23.14], [3.844, 2.988, 15.23], [1.944, 0.304, 21.33], [5.444, 3.032, 21.125], [7.196, 9.693, 21.617], [5.662, 10.17, 16.934], [7.198, 5.882, 23.136], [5.033, 7.724, 17.317], [8.952, 3.026, 21.127], [8.949, 5.555, 21.325], [9.016, 7.26, 15.256], [5.192, 7.563, 19.217], [5.445, 1.782, 22.709], [5.449, 7.028, 22.715], [10.697, 5.88, 23.141], [10.698, 4.442, 21.613], [3.972, 8.175, 14.712], [1.948, 7.027, 22.719], [7.535, 7.006, 18.504], [7.199, 8.324, 23.089], [10.978, 1.813, 19.294], [5.447, 8.28, 21.133], [7.194, 0.635, 23.137], [0.756, 0.346, 17.937], [8.783, 8.774, 16.678], [5.402, 3.921, 16.97], [8.81, 5.322, 14.256], [2.008, 8.895, 17.571], [8.891, 8.631, 18.859], [7.977, 0.004, 13.919], [5.662, 0.199, 18.946], [7.108, 9.425, 19.494], [11.022, 0.587, 15.919], [5.678, 6.8, 13.732], [3.815, 9.078, 16.434], [6.906, 1.716, 15.598], [6.758, 8.413, 16.738], [7.328, 1.992, 13.617], [9.214, 2.225, 14.63], [8.883, 3.564, 17.516], [3.372, 5.47, 15.877], [9.372, 3.868, 15.543], [8.789, 0.627, 15.695]]}, "run_times": ["melt and quench of 2 cells with the learned potential PET-MAD, 64 runs (163 atoms): 2,967 to 6,470 s each on 4 vCPUs (AMD EPYC, Intel Xeon).", "r²SCAN relaxation, 128 runs (163 atoms): 99 to 826 s each on 16 vCPUs (AMD EPYC, Intel Xeon).", "HSE06 single point, 4 runs (163 atoms): 669 to 952 s each on 16 vCPUs (Intel Xeon)."]}